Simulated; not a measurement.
{"formula": "BaW2O6", "space_group": "C2/m", "property": "refractive index and optical absorption", "method": {"name": "r²SCAN+U by independent particles, moved to HSE06's gap, without excitons, local fields, phonons or spin–orbit coupling", "program": "dft", "known_error": "We have no test on magnets, and in our tests on 54 other crystals with direct gaps over 1.2 eV, it missed the refractive index measured below the gap by 3% on average."}, "notes": ["In a magnet one shift for all transitions is crude, and those within an ion's own shell, which colour many such crystals, are missing. If p, d or f levels of W form a band edge, spin–orbit coupling mixes them, which can brighten a weak or forbidden transition, though not one that parity forbids, and can shrink the spread between polarisations.", "Spin–orbit coupling, which is left out, may change the gap and this spectrum.", "The onsets share the error of HSE06's gap. In our one test on a magnet of a 4d or 5d metal HSE06's gap was about 2 eV wider than the measured one, and in 44 magnetic insulators of 3d metals it missed by 0.7 eV on average.", "Coordinates of k are in the reciprocal axes of the conventional cell.", "The remaining notes are on the crystal's structure and ground state.", "The gap in r²SCAN+U may be too narrow, but a U on Mo or W can also open a gap in a crystal that is really a metal.", "The magnetic orders were compared without spin–orbit coupling, which is strong on W, and can change which is lowest.", "r²SCAN+U can choose the wrong magnetic order, or give one to a crystal that really has none.", "A U can give moments to a compound with one d electron that really has none, as it does the metal SrVO₃, and VO₂, whose ions really pair."], "caution": "Some of these results are doubtful; see the notes after them.", "structure": {"cell": {"a": 5.133, "b": 9.692, "c": 5.674, "beta": 92.82}, "sites": [["Ba", "2a", 0, 0, 0], ["W", "4h", 0, 0.3424, 0.5], ["O", "4i", 0.3946, 0, 0.6968], ["O", "8j", 0.1925, 0.1902, 0.312]], "relaxed_in": "r²SCAN+U (U = 3 eV on W)", "starting_structure": "a calculated one from the Alexandria database"}, "values": {"refractive_index_at_long_wavelengths": 2.1, "electronic_permittivity": 4.41, "refractive_index_at_589_nm": 2.35, "refractive_index_at_589_nm_by_polarisation": {"at 17° from c": 1.98, "along b": 2.36, "at 20° from a": 2.68}, "birefringence_at_long_wavelengths": 0.342, "birefringence_at_589_nm": 0.7, "abbe_number": null, "onset_of_direct_absorption_at_1_per_μm_eV": 1.97, "onset_above_band_gap_eV": 0.17, "onset_of_direct_absorption_at_10_per_μm_eV": 2.84, "direct_absorption_at_589_nm_per_μm": 2.6, "efficiency_of_an_ideal_solar_cell_0.5_μm_thick_by_direct_absorption_percent": 20.3}, "ground_state": {"method": "r²SCAN+U", "program": "dft", "energy_above_hull_meV_per_atom": 68, "magnetic_order": "ferromagnetic", "kind_of_order_is_decided_in_this_method": false}, "notes_on_the_results": {"notes": ["Every transition is moved up by 0.02 eV, which makes the least direct gap 1.92 eV, as in HSE06. The band gap in HSE06 is 1.80 eV, and without phonons nothing is absorbed between the two.", "The transition across r²SCAN+U's least direct gap, at a point near k = (0.48, 0, −0.09), is weak: its Kane energy 2|p|²/m is 0.01 eV, as a mean over polarisations. No transition at that point up to 3.0 eV higher has a mean Kane energy of 1 eV.", "Some polarisation reaches 1 per μm at 1.94 eV, but from 3.73 to 4.28 eV none does, and only at 4.67 eV do they all.", "Up to 9 eV, the mean ε₂, smoothed, has peaks of 1.3 at 2.5 eV and 5.3 at 5.9 eV.", "Light of 589 nm lies above the direct gap, so the index there is the real part of a complex one, which we haven't tested and which can change fast with the wavelength. The mean index doesn't rise from 656 nm to 486, where it is 2.27 and 2.19, so it has no Abbe number.", "Sunlight (AM1.5G) offers 19.7 mA/cm² above the band gap of 1.80 eV, of which a film 500 nm thick on a mirror, with no reflection at its front, absorbs 14.8. With only the radiative loss of a perfect absorber with that gap, a film's efficiency would be 20.3%.", "A weaker band lies below the main absorption, and the onset at 1 per μm may be either's.", "HSE06 can hold up moments and open a false gap in a compound of a 4d or 5d metal that is really a metal, as many ruthenates and molybdates are.", "The remaining notes are on the crystal's structure and ground state.", "Two compounds that might be among its lowest competing phases, W₈O₂₁ (from the Materials Project, space group Pbam, with 116 atoms in its primitive cell) and W₂₅O₇₃ (from the Materials Project, space group P2/c, with 196 atoms in its primitive cell), went uncalculated, so the energy above the hull may be too low.", "The magnetic order is undecided, since the lowest states are too close to rank with confidence.", "The gap depends on the order: in r²SCAN+U and on the same k-points, another state, with opposed spins and no net moment, has a gap that is 0.10 eV wider.", "A U works against bonds between atoms of Mo or W, and favours moments in their place: in our tests with r²SCAN, it removed the pairs of MoO₂'s measured structure, and took the real La₂Mo₂O₇ from 9 to 67 meV per atom above the hull. Here such atoms have moments and lie near enough to bond, so those moments, the structure and any gap may be false, and the crystal may seem more stable than it is."]}, "run_times": {"this_property": ["HSE06 single point with band energies, 2 runs (9 atoms, 4×4×4 k-mesh, bands at 7 k-points, spin-polarised): 1.8 to 6.8 min each on 16 vCPUs (Intel Xeon).", "PBEsol+U single point, 2 runs (9 atoms, 3×3×3 k-mesh, spin-polarised): 3 s each on 4 vCPUs (AMD EPYC).", "PBEsol+U search for the lowest filling of the orbitals (9 atoms, 3×3×3 k-mesh, spin-polarised, light settings): 18 s on 4 vCPUs (AMD EPYC).", "r²SCAN+U single point with independent-particle optics, 2 runs (9 atoms, 288 k-points, spin-polarised): 15 s (1 k-point for the optics, 29 empty bands) and 2.2 min (45 empty bands) on 16 vCPUs (AMD EPYC).", "Together these used 3.0 vCPU-hours."]}}